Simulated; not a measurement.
{"formula": "RbHg2InS4", "space_group": "I222", "property": "electric field gradients and quadrupole couplings", "method": {"name": "r²SCAN+rVV10", "program": "dft", "known_error": "These runs use's own PAW data, which differ from the ground state's."}, "notes": ["The gradients are for atoms at rest. Vzz is the tensor's principal value of largest size. A coupling is the size of eQVzz/h, for the isotope's tabulated quadrupole moment Q (Stone, IAEA, INDC(NDS)-0833, 2021).", "Spin–orbit coupling is left out, which can move the gradients at and beside Hg and In. In our tests it moved some heavy elements' by next to nothing, and Bi's in Bi₂Se₃ by over half.", "We haven't compared a gradient at Hg with measurement, so the known error doesn't cover it.", "The remaining notes are on the crystal's structure and ground state.", "The gap in r²SCAN+rVV10 is typically 20 to 30% too narrow, by our tests."], "structure": {"cell": {"a": 6.673, "b": 7.804, "c": 8.542}, "sites": [["Rb", "2a", 0, 0, 0], ["Hg", "4j", 0, 0.5, 0.1835], ["In", "2c", 0, 0, 0.5], ["S", "8k", 0.2173, 0.181, 0.3316]], "relaxed_in": "r²SCAN+rVV10", "starting_structure": "a calculated one from the Alexandria database"}, "values": {"sites": {"Rb": {"Vzz_1e21_V_per_m2": 2.16, "asymmetry": 0.39, "isotope": "87Rb", "quadrupole_coupling_size_MHz": 6.96, "highest_NQR_line_MHz": 3.57}, "Hg": {"Vzz_1e21_V_per_m2": -67.4, "asymmetry": 0.12, "Vzz_axis": "towards a neighbouring S", "isotope": "201Hg", "quadrupole_coupling_size_MHz": 631, "highest_NQR_line_MHz": 316}, "In": {"Vzz_1e21_V_per_m2": 2.12, "asymmetry": 0.04, "isotope": "115In", "quadrupole_coupling_size_MHz": 39.6, "highest_NQR_line_MHz": 6.61}, "S": {"Vzz_1e21_V_per_m2": -14.3, "asymmetry": 0.76, "isotope": "33S", "quadrupole_coupling_size_MHz": 24.0, "highest_NQR_line_MHz": 13.1}}}, "ground_state": {"method": "r²SCAN+rVV10", "program": "dft", "energy_above_hull_meV_per_atom": 14, "magnetic_order": "none"}, "notes_on_the_results": {"notes": ["Among the atoms of Hg, Vzz lies along 2 different directions."]}, "run_times": {"this_property": ["r²SCAN+rVV10 single point with electric field gradients (8 atoms, 192 k-points): 31 s on 4 vCPUs (Intel Xeon)."]}}